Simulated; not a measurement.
{"formula": "MnRh3Ga4", "space_group": "P4/mmm", "property": "magnetic moments under pressure", "method": {"name": "r²SCAN, from cells of slightly less and more volume with the shape and atoms relaxed, at 0 K", "program": "dft", "known_error": "In our tests of r²SCAN on three strongly magnetic metals, the net moment's fall with pressure was within 12% of the measured one in two of them, but three times too small in YFe₂, and in 29 crystals whose d ln m/d ln V was 1 or more, another meta-GGA found no magnetic order in half, and typically differed by a factor of two in the rest."}, "notes": ["The remaining notes are on the crystal's structure and ground state.", "r²SCAN can give a metal moments that are too large, or that the real one lacks, and can choose the wrong order."], "values": {"log_moment_slope_with_log_volume": 1.59, "hydrostatic_bulk_modulus_GPa": 162}, "structure": {"cell": {"a": 2.953, "c": 12.543}, "sites": [["Mn", "1a", 0, 0, 0], ["Rh", "1b", 0, 0, 0.5], ["Rh", "2g", 0, 0, 0.2563], ["Ga", "2h", 0.5, 0.5, 0.1307], ["Ga", "2h", 0.5, 0.5, 0.3768]], "relaxed_in": "r²SCAN", "starting_structure": "a calculated one from the Alexandria database"}, "ground_state": {"method": "r²SCAN", "program": "dft", "energy_above_hull_meV_per_atom": 41, "magnetic_order": "ferromagnetic"}, "notes_on_the_results": {"notes": ["With 2% less and more volume (steps of 0.02 in ln V), and the shape and atoms relaxed, in the same magnetic order, the pressure changes by +3.43 and −3.06 GPa, which is a bulk modulus of 162 GPa. Each 1% of volume changes a by 0.30% and c by 0.40%.", "The integral of the spin density's size, which is 0.51 μB per atom, changes by −3.20% when squeezed and by +3.15% when stretched, so d ln m/d ln V is 1.59. The net moment changes by −0.033 and +0.035 μB per formula unit."]}, "run_times": {"this_property": ["r²SCAN relaxation in a fixed cell, 7 runs (8 atoms, 864 k-points, spin-polarised): from 8 s (2 steps) to 23 s (4 steps) on 16 vCPUs, summing to 2.1 min."]}}